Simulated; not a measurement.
{"formula": "Y11Co4Ga9", "space_group": "Cmmm", "property": "orbital make-up of the electronic states", "method": {"name": "r²SCAN, with Löwdin's projections of the states", "program": "our DFT code", "known_error": "In our tests on 61 crystals, our DFT code and VASP agreed within 0.05 eV on a centre and 1 point on a share nine times in ten, but another choice of orbitals often changes a share by 10 to 60% of itself, and typically moves a centre by 0.1 eV, or by 0.3 for an early metal's d and 0.7 for a metal's p."}, "notes": ["Our DFT code projects the states on free atoms' orbitals, made orthogonal by Löwdin's method, and our own script averages over energy, so counts and shares are approximate.", "A shell's centre is the mean energy of the middle 80% of its filled states, over all its element's atoms, and its marks are the means around their 10% and 90% points. Its count includes its share of the bonds, so a formally empty shell has one too.", "Energies are from the Fermi level, and states are counted down to −12 eV, or −17 for Y 4d, Ga 4s and Ga 4p. A shell may have gaps between its marks, so its centre is a mean and needn't be a level. Weight in a distant band can pull a mark far out, and the centre too.", "Densities of states are of both spins, and are converged to about 5%, except beside narrow peaks and in dips. Those at the Fermi level are averaged over about 0.1 eV, so beside a steep edge they take in its tail.", "The rest of the states lies in shells that aren't named, such as most elements' outer s, or in no orbital, as between the atoms. Most metals' empty p shells aren't projected on, so their neighbours' counts and shares take in part of that weight.", "The d shell of Y is wide enough to take in part of the neighbours' states, so its weight in the filled states and at the Fermi level can be too high.", "The remaining notes are on the crystal's structure and ground state.", "r²SCAN puts the magnetic metals Cr, Fe and Co too low in energy beside many of their compounds, so one that has been made can seem unstable, most of all where that element is among its competing phases.", "r²SCAN can give a metal moments that are too large, or that the real one lacks, and can choose the wrong order."], "caution": "The crystal's structure or ground state is in some doubt; see the notes after the results.", "structure": {"cell": {"a": 13.768, "b": 20.624, "c": 3.543}, "sites": [["Y", "2a", 0, 0, 0], ["Y", "4g", 0.3102, 0, 0], ["Y", "4i", 0, 0.1688, 0], ["Y", "4i", 0, 0.3754, 0], ["Y", "8p", 0.2412, 0.1708, 0], ["Co", "8q", 0.1571, 0.3972, 0.5], ["Ga", "2c", 0.5, 0, 0.5], ["Ga", "8q", 0.1011, 0.2712, 0.5], ["Ga", "8q", 0.1523, 0.0685, 0.5]], "relaxed_in": "r²SCAN", "starting_structure": "a calculated one from the Alexandria database"}, "values": {"filled_shells": {"Y 4d": {"electrons_per_atom": 2.2, "centre_eV": -2.01, "lower_mark_eV": -5.6, "upper_mark_eV": -0.4}, "Co 3d": {"electrons_per_atom": 7.9, "centre_eV": -1.62, "lower_mark_eV": -2.6, "upper_mark_eV": -0.6}, "Ga 4s": {"electrons_per_atom": 1.2, "centre_eV": -6.39, "lower_mark_eV": -7.9, "upper_mark_eV": -3.6}, "Ga 4p": {"electrons_per_atom": 2.3, "centre_eV": -2.07, "lower_mark_eV": -4.9, "upper_mark_eV": -0.5}}, "states_at_the_fermi_level_per_eV_per_atom": 0.48, "mean_states_per_eV_per_atom_in_ranges_from_the_fermi_level": {"−1.5 to 0 eV": 0.89, "−0.3 to 0 eV": 0.55, "0 to 0.3 eV": 0.48, "0 to 1.5 eV": 0.55}, "shares_at_the_fermi_level_percent": {"Y 4d": 50, "Ga 4p": 23, "Co 3d": 18, "Ga 4s": 2, "the rest": 7}, "states_at_the_fermi_level_per_eV_per_atom_of_its_element": {"Y 4d": 0.52, "Co 3d": 0.52, "Ga 4s": 0.021, "Ga 4p": 0.29}}, "ground_state": {"method": "r²SCAN", "program": "our DFT code", "energy_above_hull_meV_per_atom": 107, "magnetic_order": "antiferromagnetic", "kind_of_order_is_decided_in_this_method": false}, "notes_on_the_results": {"notes": ["Within 1.5 eV of the Fermi level the density of states, per eV and atom and averaged over about 0.1 eV, is highest (1.27) at the lower end of that range. Within 1.5 eV of the Fermi level it is lowest (0.47) at +0.15 eV.", "The remaining notes are on the crystal's structure and ground state.", "The magnetic order is undecided, since the lowest states are too close to rank with confidence."]}, "run_times": {"this_property": ["Our DFT code, r²SCAN single point with density of states (24 atoms, 90 k-points, 684-point k-mesh for the density of states, spin-polarised): 11 min on 16 vCPUs (Intel Xeon)."]}}